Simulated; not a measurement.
{"formula": "Ba2CaCuNi2F14", "space_group": "C2/c", "property": "electric field gradients and quadrupole couplings", "method": {"name": "r²SCAN+U (U = 3 eV on Cu and 2.4 eV on Ni)", "program": "our DFT code", "known_error": "In our tests on 74 crystals, none a known magnet or with a U, 83 quadrupole couplings lay typically 10% from the measured ones, but small ones can be far off, and in four salts with nearly degenerate d orbitals Fe's Mössbauer splittings were mostly 1.6 to 3 times too large."}, "notes": ["The gradients are for atoms at rest. Vzz is the tensor's principal value of largest size. A coupling is the size of eQVzz/h, for the isotope's tabulated quadrupole moment Q (Stone, IAEA, INDC(NDS)-0833, 2021). A site's number counts its element's sites in the structure's order.", "The gradient at Ni is less sure than the known error says. In our repeats of gradients over 0.3 × 10²¹ V/m² that passed our other checks, our DFT code's and VASP's sizes differed by over a quarter at 17 of 48 sites of Ni and 12 of 44 of Ir, against 4% of all others.", "The gradients are those of the magnetic state, whose order, uneven filling of the orbitals or slight distortion can give a site a gradient or an asymmetry that the structure's symmetry forbids. Where it makes a site's atoms differ, the largest is given. An NQR line leaves out the hyperfine field of that order, which would split it.", "The remaining notes are on the crystal's structure and ground state.", "In our tests on five chlorides and bromides, the gap in r²SCAN with a U was up to 1.5 eV too narrow. We have tested no fluoride, whose gap may be several eV too narrow.", "r²SCAN+U can choose the wrong magnetic order, or give one to a crystal that really has none.", "Where Cu is beyond divalent, the gap and the moments can be false: r²SCAN with a U gave both to LaCuO₃, whose films are paramagnetic metals (Wang et al., arXiv:2504.07369, 2025)."], "caution": "The crystal's structure or ground state is in some doubt; see the notes after the results.", "structure": {"cell": {"a": 13.583, "b": 5.312, "c": 14.655, "beta": 93.75}, "sites": [["Ba", "8f", 0.1909, 0.4502, 0.1222], ["Ca", "4e", 0, 0.927, 0.25], ["Cu", "4a", 0, 0, 0], ["Ni", "8f", 0.1217, 0.4886, 0.3773], ["F", "8f", 0.0042, 0.4374, 0.6571], ["F", "8f", 0.0599, 0.0593, 0.1183], ["F", "8f", 0.0848, 0.2881, 0.4848], ["F", "8f", 0.1243, 0.2184, 0.2996], ["F", "8f", 0.1296, 0.2333, 0.9516], ["F", "8f", 0.1596, 0.2842, 0.7747], ["F", "8f", 0.2484, 0.4343, 0.412]], "relaxed_in": "r²SCAN+U (U = 3 eV on Cu and 2.4 eV on Ni)", "starting_structure": "a calculated one from the Alexandria database"}, "values": {"sites": {"Ba": {"Vzz_1e21_V_per_m2": 4.64, "asymmetry": 0.11, "isotope": "137Ba", "quadrupole_coupling_size_MHz": 26.5, "highest_NQR_line_MHz": 13.3}, "Ca": {"Vzz_1e21_V_per_m2": -2.26, "asymmetry": 0.77, "isotope": "43Ca", "quadrupole_coupling_size_MHz": 2.23, "highest_NQR_line_MHz": 0.447}, "Cu": {"Vzz_1e21_V_per_m2": -21.0, "asymmetry": 0.19, "Vzz_axis": "at 89° to its shortest bond (to F)", "isotope": "63Cu", "quadrupole_coupling_size_MHz": 112, "highest_NQR_line_MHz": 56.1}, "Ni": {"Vzz_1e21_V_per_m2": -10.7, "asymmetry": 0.39, "isotope": "61Ni", "quadrupole_coupling_size_MHz": 42.1, "highest_NQR_line_MHz": 21.6}, "F1": {"Vzz_1e21_V_per_m2": 16.2, "asymmetry": 0.23}, "F2": {"Vzz_1e21_V_per_m2": 8.62, "asymmetry": 0.44}, "F3": {"Vzz_1e21_V_per_m2": 10.8, "asymmetry": 0.51}, "F4": {"Vzz_1e21_V_per_m2": 13.8, "asymmetry": 0.07}, "F5": {"Vzz_1e21_V_per_m2": 13.9, "asymmetry": 0.09}, "F6": {"Vzz_1e21_V_per_m2": 5.64, "asymmetry": 0.25}, "F7": {"Vzz_1e21_V_per_m2": 16.5, "asymmetry": 0.1}}}, "ground_state": {"method": "r²SCAN+U", "program": "our DFT code", "energy_above_hull_meV_per_atom": 0, "magnetic_order": "antiferromagnetic", "kind_of_order_is_decided_in_this_method": false}, "notes_on_the_results": {"notes": ["By Löwdin's projections, Cu's d orbitals hold 9.15 electrons, and dxy + dx²−y² − (dxz + dyz)/2 − dz² is −0.75, with z along the axis of Vzz. These counts move charge from anions to cations, so they compare only between sites with like neighbours, and to about 0.03 electron. A positive imbalance makes Vzz more positive, but uneven p orbitals, which aren't counted, often outweigh it.", "The remaining notes are on the crystal's structure and ground state.", "The crystal's relaxation began in space group P1 with 40 atoms in the primitive cell, and ended within 0.03 Å of the higher symmetry of space group C2/c.", "The magnetic order is undecided, since the lowest states are too close to rank with confidence.", "The electrons with a U may settle in several states, and this is the lowest that a search found in this cell."]}, "run_times": {"this_property": ["Our DFT code, r²SCAN+U single point with electric field gradients (40 atoms, 80 k-points, spin-polarised): 6.7 min on 16 vCPUs (AMD EPYC).", "Our DFT code, r²SCAN+U single point (40 atoms, 80 k-points, spin-polarised): 6.3 min on 16 vCPUs (AMD EPYC).", "Together these used 3.5 vCPU-hours."]}}